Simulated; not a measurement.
{"formula": "PaOAt3", "space_group": "C2/m", "property": "electric field gradients and quadrupole couplings", "method": {"name": "r²SCAN+rVV10", "program": "dft", "known_error": "In our tests on 74 crystals, 83 quadrupole couplings of various elements lay typically 10% from the measured ones, and within 25% four times in five, though small ones can be far off."}, "notes": ["The gradients are for atoms at rest. Vzz is the tensor's principal value of largest size. A coupling is the size of eQVzz/h, for the isotope's tabulated quadrupole moment Q (Stone, IAEA, INDC(NDS)-0833, 2021). A site's number counts its element's sites in the structure's order.", "Spin–orbit coupling is left out, which can move the gradients at and beside Pa and At. In our tests it moved some heavy elements' by next to nothing, and Bi's in Bi₂Se₃ by over half.", "We haven't compared a gradient at At1, At2 and At3 with measurement, so the known error doesn't cover it.", "The remaining notes are on the crystal's structure and ground state.", "Nearly all the compounds of At from which the hull is built are copies of like elements' compounds, so a missing competing phase is likelier than usual.", "Few compounds of Pa have been made, so a missing competing phase is likelier than usual.", "Spin–orbit coupling, left out unless a result names it, is strong in At. In our r²SCAN tests it raised four astatides' formation energies by 0.2 eV per At atom, lowered KAtF₄'s by as much, and narrowed the astatides' gaps by up to 0.9 eV.", "The ground state's two gaps alone don't show whether spin–orbit coupling has inverted the bands.", "With spin–orbit coupling a gap in r²SCAN+rVV10 is usually too narrow, unless the bands are inverted, so it needn't be nearer the real one than the gap without."], "caution": "The crystal's structure or ground state is in some doubt; see the notes after the results.", "values": {"sites": {"Pa": {"Vzz_1e21_V_per_m2": null}, "O": {"Vzz_1e21_V_per_m2": 0.43, "asymmetry": 0.54, "Vzz_axis": "at 87° to its shortest bond (to Pa)", "isotope": "17O", "quadrupole_coupling_size_MHz": 0.267, "highest_NQR_line_MHz": 0.076}, "At1": {"Vzz_1e21_V_per_m2": 30.7, "asymmetry": 0.41}, "At2": {"Vzz_1e21_V_per_m2": 32.0, "asymmetry": 0.3}, "At3": {"Vzz_1e21_V_per_m2": -40.5, "asymmetry": 0.03}}}, "structure": {"cell": {"a": 19.34, "b": 4.127, "c": 10.452, "beta": 118.75}, "sites": [["Pa", "4i", 0.1968, 0, 0.3321], ["O", "4i", 0.2767, 0, 0.5778], ["At", "4i", 0.0412, 0, 0.3315], ["At", "4i", 0.3333, 0, 0.2717], ["At", "4i", 0.3848, 0, 0.9404]], "relaxed_in": "r²SCAN+rVV10", "starting_structure": "a guess, made by putting other elements into another crystal's structure, with its cell estimated from like compounds, by learned potentials and a fit to DFT's volumes"}, "ground_state": {"method": "r²SCAN+rVV10", "program": "dft", "energy_above_hull_meV_per_atom": 0, "magnetic_order": "none"}, "notes_on_the_results": {"notes": ["In 10²¹ V/m², Vzz comes out as −30.4 (asymmetry 0.52) at Pa. That isn't given as a value, since the f shell may be partly filled, and this calculation can't be relied on for which of its orbitals are filled.", "By Löwdin's projections, O's p orbital along the axis of Vzz holds 1.60 electrons, and the two across it 1.57 each on average. These counts move charge from anions to cations, so they compare only between sites with like neighbours, and to about 0.03 electron. In our tests an imbalance of under 0.2 electron followed the gradient poorly.", "The remaining notes are on the crystal's structure and ground state.", "At its size, the gap in r²SCAN+rVV10 is typically 20 to 40% too narrow, by our tests, and can be under half the real one."]}, "run_times": {"this_property": ["r²SCAN+rVV10 single point with electric field gradients (10 atoms, 120 k-points): 23 s on 16 vCPUs (Intel Xeon).", "r²SCAN+rVV10 single point (10 atoms, 120 k-points): 27 s on 16 vCPUs (Intel Xeon).", "Together these used 13 vCPU-minutes."]}}